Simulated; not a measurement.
{"formula": "YCu2O4", "space_group": "I4_1/a", "property": "surface energy and band edges", "of": {"face": "(1 1 0)", "termination": "half a plane of Y, with O at 0.28 Å beneath it as cut"}, "method": {"name": "r²SCAN on a slab, with HSE06 for the band edges that are marked so", "program": "dft", "known_error": "Magnets with a gap are untested, and on ten faces of other crystals ionisation energies were on average 0.8 eV too low in r²SCAN and 0.4 eV off in HSE06, and up to 1.7 and 1.1 too low."}, "notes": ["The slab was started in the crystal's magnetic order, and no other was tried at the face.", "The moments are sizes, for each element's outermost atoms, however deep those lie. Each is within a sphere whose radius is about 0.4 of its atom's shortest bond, so a change in that bond at the face changes the value by that alone.", "The cut leaves half of one plane on each side, and a face that ends in a whole plane can have very different values.", "The cut breaks 15.5 Y–O (2.36 to 2.40 Å) and 5.2 Cu–O (1.84 Å) bonds per nm², for the two new faces together.", "The slab's atoms weren't shaken in DFT, so any distortion that orders the orbitals at the face may have been missed. In our tests with a U on six faces whose ions have a choice of orbitals, shaking lowered two surface energies, by 12 and 23%.", "The slab is bare and stoichiometric. A learned potential (PET-OMat) chose its cut and starting positions, from which r²SCAN relaxed it, with its middle held. A reconstruction may have been missed.", "The remaining notes are on the crystal's structure and ground state.", "r²SCAN can choose the wrong magnetic order, or give one to a crystal that really has none."], "caution": "The crystal's structure or ground state is in some doubt; see the notes after the results.", "structure": {"origin_choice": 2, "cell": {"a": 5.637, "c": 9.561}, "sites": [["Y", "4a", 0, 0.25, 0.125], ["Cu", "8d", 0, 0, 0.5], ["O", "16f", 0.1465, 0.0405, 0.3232]], "relaxed_in": "r²SCAN", "starting_structure": "a calculated one from the Alexandria database", "slab": {"atoms": 140, "thickness_A": 19.6, "surface_cell": {"a": 8.1, "b": 9.56, "gamma": 90.0}}}, "values": {"surface_energy_J_per_m2": 1.64, "ionisation_energy_eV": 4.58, "electron_affinity_eV": 4.18, "ionisation_energy_hse06_eV": 5.59, "electron_affinity_hse06_eV": 3.73, "gap_at_face_eV": 0.4, "tensile_surface_stress_averaged_over_directions_N_per_m": 1.9, "outer_atoms_move_out_from_slab_middle_A": {"Y": -0.23}, "moment_within_spheres_of_topmost_atoms_μB": {"Cu": {"least": 0, "greatest": 0.56}}, "their_moment_within_spheres_in_the_crystal_μB": {"Cu": {"least": 0.02, "greatest": 0.57}}}, "ground_state": {"method": "r²SCAN", "program": "dft", "energy_above_hull_meV_per_atom": 0, "magnetic_order": "antiferromagnetic"}, "notes_on_the_results": {"notes": ["Another cut of this face gives 1.61 J/m², as the mean of its two sides.", "The remaining notes are on the crystal's structure and ground state.", "In its magnetic order, a distortion strains the crystal by up to 1.8% and shifts atoms by up to 0.05 Å, which is averaged out in the structure that is given.", "Without a U, the gap in r²SCAN of a compound with moments on an open d shell can be several times too narrow."]}, "run_times": {"this_property": ["The learned potential PET-OMat, first guess at the structure, which DFT may not use (14 atoms): 10 s on 4 vCPUs (AMD EPYC).", "The learned potential PET-OMat, screening and relaxations of candidate slabs, 3 runs (at most 96 atoms): from 99 s (1 face) to 5.2 min (12 faces) on 16 vCPUs (AMD EPYC), summing to 9.1 min.", "r²SCAN single point, 25 runs (spin-polarised): from 15 s (14 atoms, 175 k-points) to 20 min (112 atoms, 54 k-points, cell with vacuum) on 16 vCPUs (AMD EPYC), summing to 2.1 h.", "r²SCAN relaxation in a fixed cell, 11 runs (spin-polarised, cell with vacuum): from 85 s (42 atoms, 16 k-points, 5 steps) to 12 min (112 atoms, 24 k-points, 7 steps) on 16 vCPUs (AMD EPYC), summing to 63 min.", "HSE06 single point with band energies (14 atoms, 48 k-points, bands at 2 k-points, spin-polarised): 44 s on 16 vCPUs (AMD EPYC).", "r²SCAN single point with band energies (14 atoms, 48 k-points, bands at 1 k-point, spin-polarised): 17 s on 4 vCPUs (AMD EPYC).", "r²SCAN single point with band energies, 3 runs (spin-polarised): from 12 s (14 atoms, 128 k-points, bands at 1 k-point) to 11 min (140 atoms, 12 k-points, bands at 17 k-points, cell with vacuum) on 16 vCPUs (AMD EPYC), summing to 21 min.", "HSE06 single point (70 atoms, 8 k-points, spin-polarised, cell with vacuum): 9.1 min on 32 vCPUs (AMD EPYC).", "HSE06 single point, 3 runs (spin-polarised, cell with vacuum): from 6.2 min to 9.8 min (both of those: 42 atoms, 16 k-points) on 16 vCPUs (AMD EPYC), summing to 23 min.", "Together these used 70 vCPU-hours.", "These runs were for 4 cuts of its faces together."]}}